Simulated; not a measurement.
{"formula": "PdSc2NpO8", "space_group": "Cmmm", "property": "refractive index and optical absorption", "method": {"name": "r²SCAN by independent particles, moved to HSE06's gap, without excitons, local fields, phonons or spin–orbit coupling", "program": "dft", "known_error": "We have no test on magnets, and in our tests on 54 other crystals with direct gaps over 1.2 eV, it missed the refractive index measured below the gap by 3% on average."}, "notes": ["Spin–orbit coupling, which is left out, splits a partly filled f shell, and may change the gap and this spectrum markedly.", "The onsets share the error of HSE06's gap. We have no test on such magnets, and in our tests on four magnetic dioxides of actinides HSE06 missed the measured gap by 0.3 eV on average.", "The remaining notes are on the crystal's structure and ground state.", "A partly filled 5f shell has several states in r²SCAN, and a calculation can end in one that is up to 0.1 eV per atom above the lowest, with another gap and another ranking of the magnetic orders.", "The ground state's moments on neptunium are the spins alone, without the orbital moments that spin–orbit coupling brings. The real moments on neptunium, and their order, may be quite different, or they may vanish.", "r²SCAN puts the filled 5f levels of neptunium too high and the empty ones too low, so the real gap may be much wider than r²SCAN's, as it was by 1.5 to 2 eV in our tests of three dioxides.", "r²SCAN can choose the wrong magnetic order, or give one to a crystal that really has none."], "caution": "Some of these results are doubtful; see the notes after them.", "values": {"refractive_index_at_long_wavelengths": 2.4, "electronic_permittivity": 5.78, "refractive_index_at_589_nm": 2.55, "refractive_index_at_589_nm_by_polarisation": {"along a": 2.6, "along b": 2.32, "along c": 2.72}, "birefringence_at_long_wavelengths": 0.341, "birefringence_at_589_nm": 0.404, "abbe_number": null, "onset_of_direct_absorption_at_1_per_μm_eV": 2.72, "onset_above_band_gap_eV": 0.53, "onset_of_direct_absorption_at_10_per_μm_eV": 3.84, "direct_absorption_at_589_nm_per_μm": 0, "efficiency_of_an_ideal_solar_cell_0.5_μm_thick_by_direct_absorption_percent": 8.2}, "structure": {"cell": {"a": 6.677, "b": 6.937, "c": 6.35}, "sites": [["Pd", "2a", 0, 0, 0], ["Sc", "4l", 0, 0.5, 0.2358], ["Np", "2d", 0, 0, 0.5], ["O", "4g", 0.2975, 0, 0], ["O", "4h", 0.3023, 0, 0.5], ["O", "8n", 0, 0.1892, 0.2438]], "relaxed_in": "r²SCAN", "starting_structure": "a calculated one from the Alexandria database"}, "ground_state": {"method": "r²SCAN", "program": "dft", "energy_above_hull_meV_per_atom": 62, "magnetic_order": "antiferromagnetic"}, "notes_on_the_results": {"notes": ["Every transition is moved up by 1.21 eV, which makes the least direct gap 2.34 eV, as in HSE06. The band gap in HSE06 is 2.19 eV, and without phonons nothing is absorbed between the two.", "The transition across r²SCAN's least direct gap is forbidden or nearly so: its Kane energy 2|p|²/m is under 0.01 eV. The first transition at that point whose mean Kane energy is 1 eV or more lies 1.97 eV higher.", "Direct absorption that is under 1 per μm, but can still matter in a thick piece, begins at the least direct gap of 2.34 eV.", "Some polarisation reaches 1 per μm at 2.65 eV, and at 2.83 eV all of them do, a spread of 0.18 eV. By axis, it is first reached at 2.65 eV along a, 2.83 eV along b and 2.68 eV along c.", "Up to 9 eV, the mean ε₂, smoothed by 0.1 eV, has peaks of 10 at 4.7 eV and 6.4 at 7.0 eV.", "The mean index rises by 0.1410 from 656 to 486 nm, for an Abbe number of 11.0, which doesn't count, since the crystal absorbs at or near those wavelengths.", "Sunlight (AM1.5G) offers 10.8 mA/cm² above the band gap of 2.19 eV, of which a film 500 nm thick on a mirror, with no reflection at its front, absorbs 4.7 by direct transitions. With only the radiative loss of a perfect absorber with that gap, a film's efficiency would be 8.2%. That is as uncertain as the absorption near the edge.", "The shift exceeds the gap that it corrects, so the strength of the absorption near the edge is uncertain. Where that absorption is strong, the index is uncertain too, even at long wavelengths. In a magnet one shift for all transitions is crude, and those within an ion's own shell, which colour many such crystals, are missing. With Np, spin–orbit coupling could lower the edge by anything from almost nothing to about 1.2 eV, and no value from this spectrum is corrected for that. If p, d or f levels of Np form a band edge, spin–orbit coupling mixes them, which can brighten a weak or forbidden transition, though not one that parity forbids, and can shrink the spread between polarisations. r²SCAN misplaces the f levels of Np, so the transitions from or to them are unreliable."]}, "run_times": {"this_property": ["HSE06 single point with band energies, 2 runs (24 atoms, 30 k-points, bands at 6 k-points, spin-polarised): 7.0 to 11 min each on 16 vCPUs (Intel Xeon).", "PBEsol+U single point, 2 runs (24 atoms, 12 k-points, spin-polarised): 27 to 37 s each on 4 vCPUs (Intel Xeon).", "PBEsol+U search for the lowest filling of the orbitals (24 atoms, 12 k-points, spin-polarised, light settings): 91 s on 4 vCPUs (Intel Xeon).", "r²SCAN single point with independent-particle optics, 2 runs (24 atoms, 128 k-points, spin-polarised): 47 s (1 k-point for the optics, 85 empty bands) and 20 min (121 empty bands, k·p interpolation between the k-points) on 16 vCPUs (Intel Xeon).", "Together these used 10 vCPU-hours."]}}